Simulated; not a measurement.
{"material": "amorphous Si₇₀B₁₅Y₁₅ oxide", "nominal_atomic_percent": {"B": 5.26, "O": 64.91, "Si": 24.56, "Y": 5.26}, "how_its_cells_were_made": "The learned potential PET-MAD-S 1.6 cooled 6 melts of about 98 atoms (starting temperature 4100 to 4500 K) at 110 to 120 K/ps, with its pressure corrected to DFT's, to 45% of their starting temperature, and then to 300 K in a few ps. VASP, in r²SCAN+rVV10 without spin, then relaxed each glass's atoms and volume at 0 K. Springs kept the hot anions from pairing. So fast a quench leaves more disorder than a real glass has, and the composition may really crystallise or unmix.", "cell": "Number 2 of 6. One cell's values scatter about the glass's.", "atoms_in_the_cell": {"B": 5, "O": 63, "Si": 24, "Y": 5}, "structure": {"method": "A learned potential's quench, last relaxed in r²SCAN+rVV10 by our DFT code.", "cubic_cell_side_angstrom": 10.966, "positions_angstrom": {"B": [[5.38, 5.44, 1.71], [5.04, 2.63, 5.71], [10.02, 1.94, 2.4], [1.52, 4.23, 8.37], [6.43, 7.04, 7.14]], "O": [[2.27, 1.97, 6.19], [10.21, 8.08, 1.93], [5.83, 3.66, 5.29], [2.34, 0.35, 4.07], [0.14, 5.79, 0.19], [5.1, 1.78, 0.63], [5.46, 7.09, 8.09], [0.35, 1.69, 2.65], [7.45, 10.67, 3.49], [9.38, 1.16, 1.46], [8.89, 2.98, 7.51], [1.44, 8.5, 6.76], [8.36, 9.43, 5.67], [1.13, 10.04, 2.01], [10.78, 10.42, 4.26], [10.42, 7.4, 4.92], [4.46, 1.82, 4.77], [9.33, 2.95, 2.98], [3.35, 10.85, 10.74], [5.63, 4.39, 0.84], [8.18, 7.31, 0.43], [5.85, 10.16, 5.65], [9.27, 5.47, 2.17], [1.35, 5.55, 8.78], [10.13, 0.78, 6.75], [8.27, 0.12, 10.58], [2.81, 1.27, 8.65], [6.1, 7.51, 5.78], [3.56, 8.49, 1.77], [8.02, 7.71, 3.0], [7.87, 4.74, 4.21], [3.8, 9.78, 8.34], [10.86, 7.61, 9.18], [6.11, 9.23, 1.13], [7.5, 2.63, 0.33], [10.56, 9.56, 0.04], [2.64, 1.81, 1.38], [7.85, 0.65, 8.15], [2.74, 5.77, 1.02], [3.86, 7.58, 10.2], [7.69, 6.63, 7.21], [7.72, 1.16, 5.68], [1.85, 6.41, 5.17], [2.35, 2.96, 3.73], [2.77, 3.85, 8.03], [1.35, 9.97, 9.13], [0.88, 6.26, 2.78], [9.69, 2.42, 9.98], [7.14, 9.18, 9.21], [1.62, 7.9, 0.48], [0.5, 3.34, 8.32], [9.73, 5.04, 9.08], [5.54, 5.27, 3.08], [10.5, 4.86, 4.47], [5.06, 6.63, 1.15], [4.7, 2.5, 7.03], [3.75, 8.26, 5.82], [9.67, 9.8, 8.61], [5.23, 8.72, 3.63], [6.46, 2.86, 2.77], [4.36, 10.87, 2.22], [1.88, 8.8, 4.08], [1.04, 3.9, 1.61]], "Si": [[4.87, 9.32, 2.17], [6.38, 4.09, 3.83], [2.85, 10.71, 9.2], [1.64, 2.61, 2.33], [3.29, 7.3, 0.72], [7.36, 10.63, 5.09], [9.3, 4.47, 3.45], [6.14, 2.88, 1.16], [1.24, 10.23, 3.6], [2.17, 8.01, 5.42], [10.94, 6.04, 9.57], [0.43, 6.25, 4.34], [9.88, 3.45, 8.7], [3.85, 0.82, 1.0], [0.51, 8.82, 1.18], [8.9, 7.03, 1.82], [10.92, 9.22, 9.48], [1.2, 5.49, 1.39], [8.71, 1.64, 0.03], [8.15, 10.36, 9.08], [5.2, 8.74, 5.21], [2.84, 1.74, 4.7], [8.7, 1.42, 6.97], [3.15, 2.34, 7.51]], "Y": [[8.15, 9.75, 1.78], [8.26, 7.2, 5.16], [6.21, 7.63, 10.32], [10.48, 9.73, 6.22], [3.31, 7.78, 8.16]]}}, "density": {"method": "The volume that VASP's r²SCAN+rVV10 gave after the learned potential's quench.", "known_error": "It was 4% from the measured density (root mean square) in 45 oxide glasses and dense films.", "g_per_cm3": 2.75}, "thermal_conductivity": {"method": "Calculated by the harmonic theory of Allen and Feldman, in r²SCAN+rVV10 without spin, by our plane-wave PAW DFT code. That relaxed the cell's atoms again at its volume, to 0.003 eV/Å, and found its force constants by perturbation theory, at 500 eV and Γ. They were interpolated to 4×4×4 wavevectors, with the long-ranged forces of the Born charges. A mode's diffusivity sums its couplings to the others by the heat flux, and we gave that sum's delta function a Gaussian's standard deviation of 1.5 meV, which is four spacings of the lower half of the modes. The modes have Bose–Einstein statistics, and the structure is frozen at every temperature. Anharmonicity, the long free paths of sound waves, any electrons' heat and a film's interfaces are left out.", "known_error": "It usually reads low, and it failed its check on films. For about 55 bulk oxide glasses at room temperature, it gave a median 0.8 of the measured value, and 0.65 to 1.1 for eight in ten. About a quarter of those were measured as diffusivities, which we multiplied by our own heat capacities. For 19 oxide and nitride films the median was 0.8 too, but that range was 0.5 to 1.6, and it predicted the changes between one laboratory's films no better than assuming none. In–Zn and In–Ga–Zn oxides read 0.45 to 0.75, and no oxide of Hf or Zr could be checked. Other temperatures are nearly unchecked, and the cold values can be much lower still, as Si₃N₄'s was at 100 K.", "at_300_k_w_per_m_k": 0.758, "along_x_y_and_z_at_300_k_w_per_m_k": [0.766, 0.809, 0.699], "by_temperature_w_per_m_k": {"100 K": 0.381, "150 K": 0.524, "200 K": 0.625, "250 K": 0.7, "300 K": 0.758, "400 K": 0.838, "500 K": 0.889, "600 K": 0.923}}, "dielectric_response": {"method": "Perturbation theory in r²SCAN+rVV10 by our DFT code, on a shifted 2×2×2 mesh, with the ions' part from the harmonic modes at Γ. One soft mode can dominate that part in a cell.", "known_error": "These weren't themselves checked against measurements. In 356 oxide cells both constants were a median 2% above those of a method in VASP, whose static constant erred by about 25% against measured oxides. That one was 1.6 to 1.8 times too high for five of nine films with much La or Zr, and only 0.4 to 0.6 of the four highest measured constants, those of Nb₂O₅, SrTa₂O₆, LaLuO₃ and a bismuth borate.", "electronic_dielectric_constant": 2.45, "static_dielectric_constant": 5.87, "mean_born_charges_e": {"B": 2.22, "O": -1.7, "Si": 3.26, "Y": 3.49}}, "run_times": ["r²SCAN+rVV10 relaxation, perturbation theory with a field and Allen–Feldman sums in our DFT code (97 atoms): 380 s on 16 vCPUs (AMD EPYC)."]}